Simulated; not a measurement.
{"formula": "Co3RhAs4", "space_group": "Pm", "property": "Bader charges", "method": {"name": "r²SCAN, with Bader's analysis of the density", "program": "our DFT code", "known_error": "In our tests on over 100 crystals, our DFT code's and VASP's mean charges of an element differed by 0.01 e in the median, and by about 0.3 e at most, in perchlorates, where our DFT code's match a calculation with all the electrons."}, "notes": ["Sites are numbered by element in the order of the structure's list, and are given only where an element's atoms differ by 0.05 e or more.", "A Bader charge is not an oxidation state: in a salt it's usually smaller, and in an alloy it also counts how the atoms share the space.", "Our own script averages the atoms' charges, and gives any maximum of the density on a bond between two like atoms of a non-metal or metalloid to those atoms.", "Electrons between the atoms, as in an electride, count as an atom's unless the density has a maximum there.", "The remaining notes are on the crystal's structure and ground state.", "r²SCAN puts the magnetic metals Cr, Fe and Co too low in energy beside many of their compounds, so one that has been made can seem unstable, most of all where that element is among its competing phases.", "r²SCAN can give a metal moments that are too large, or that the real one lacks, and can choose the wrong order."], "structure": {"cell": {"a": 5.329, "b": 3.501, "c": 5.95, "beta": 90.15}, "sites": [["Co", "1a", 0, 0, 0], ["Co", "1a", 0.4965, 0, 0.9156], ["Co", "1b", 0.4958, 0.5, 0.5115], ["Rh", "1b", 0.9955, 0.5, 0.4088], ["As", "1a", 0.3117, 0, 0.2885], ["As", "1a", 0.7846, 0, 0.6325], ["As", "1b", 0.2059, 0.5, 0.8004], ["As", "1b", 0.6952, 0.5, 0.1117]], "relaxed_in": "r²SCAN", "starting_structure": "a calculated one from the Open Quantum Materials Database"}, "values": {"mean_charges_e": {"Co": 0.22, "Rh": -0.15, "As": -0.13}, "charges_of_unlike_sites_e": {"Co1": 0.22, "Co2": 0.19, "Co3": 0.24, "As1": -0.13, "As2": -0.09, "As3": -0.17, "As4": -0.12}, "mean_basin_volumes_Å3": {"Co": 10.7, "Rh": 15.1, "As": 16.0}}, "ground_state": {"method": "r²SCAN", "program": "our DFT code", "energy_above_hull_meV_per_atom": 56, "magnetic_order": "ferromagnetic"}, "run_times": {"this_property": ["Our DFT code, r²SCAN single point with Bader charges (8 atoms, 784 k-points, spin-polarised): 2.1 min on 16 vCPUs (AMD EPYC)."]}}